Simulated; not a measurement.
{"formula": "SrIrO3", "space_group": "R-3c", "property": "optical response and colour of a metal", "method": {"name": "r²SCAN", "program": "dft", "known_error": "In our tests on 21 metals, its reflectance near 633 nm missed the measured one by 4 percentage points in the median, but by 19 to 28 in copper, TiN and AuAl₂, and in an earlier test by 38 in VN."}, "notes": ["The spectrum is that of independent particles, without local fields or spin–orbit coupling. The free electrons' damping isn't calculated, but taken as 0.1 eV. The transitions between bands are smeared by 0.1 eV, and their lifetimes, which would smooth peaks and dips, are left out.", "A reflectance is a flat surface's at normal incidence, and the colour is that of its mirror reflection in daylight. They and ε are means over polarisations. The film is free-standing and has that mean ε, and the sunlight is AM1.5G. The sphere is far smaller than the wavelength, and a value for a range is a mean over photon energy.", "These are the figures of the magnetic order that is given, and can change much with that order. The plasma energy and colour can be far off if the moments are false.", "The lowest plasmon is taken as the first energy at which ε₁ rises through zero with an ε₂ under 2, or under 5 if that zero is sharp. The strongest peak of energy loss can lie far higher.", "The remaining notes are on the crystal's structure and ground state.", "Without a U, r²SCAN can turn an insulating oxide or halide with moments into a metal.", "The magnetic orders were compared without spin–orbit coupling, which is strong on Ir, and can change which is lowest.", "r²SCAN can give a metal moments that are too large, or that the real one lacks, and can choose the wrong order."], "caution": "The crystal's structure or ground state is in some doubt; see the notes after the results.", "structure": {"cell": {"a": 5.671, "c": 13.228}, "sites": [["Sr", "6a", 0, 0, 0.25], ["Ir", "6b", 0, 0, 0], ["O", "18e", 0.4272, 0, 0.25]], "relaxed_in": "r²SCAN", "starting_structure": "a calculated one from the Open Quantum Materials Database"}, "values": {"unscreened_plasma_energy_of_free_electrons_eV": 2.26, "least_unscreened_plasma_energy_over_polarisations_eV": 2.13, "polarisation_of_plasmon_and_onset": "none, as they are those of the mean ε", "lowest_plasmon_eV": 1.1, "interband_onset_eV": null, "width_of_clear_window_above_plasmon_eV": 0.0, "reflectance_percent": {"450 nm": 30, "550 nm": 31, "633 nm": 34, "650 nm": 34}, "permittivity_at_633_nm": {"ε1": 5.7, "ε2": 8.8}, "interband_ε2": {"0.5 eV": 22, "0.75 eV": 5.3, "1 eV": 1.8, "1.25 eV": 1.0, "1.5 eV": 3.3, "2 eV": 8.6, "3 eV": 5.1, "5 eV": 2.7}, "colour_CIELAB": {"L*": 63, "a*": 1, "b*": 3, "C*": 3}, "sunlight_absorbed_by_an_opaque_piece_percent": 66, "daylight_through_a_10_nm_film_percent": 48, "width_of_hyperbolic_range_eV": 0.0, "absorption_of_a_small_sphere_in_water_um2_per_um3": {"400 to 700 nm": 20, "700 to 1350 nm": 10}, "mean_interband_ε2_from_800_to_2500_nm": 4.7}, "ground_state": {"method": "r²SCAN", "program": "dft", "energy_above_hull_meV_per_atom": 57, "magnetic_order": "ferromagnetic"}, "notes_on_the_results": {"notes": ["The free electrons' plasma energy is 2.26 eV (2.3 across c and 2.1 along c). With the transitions between bands, the lowest plasmon lies at 1.10 eV, where the mean ε₁ rises through zero and ε₂, with the free electrons' part, is 1.6.", "Up to 8 eV, the mean ε₂ of the transitions between bands has local peaks of 8.6 at 2.0 eV and 4.7 at 6.6 eV. It is already over 1 at 0.3 eV, the lowest energy that is looked at, so no onset is given. It is over 1 at the plasmon, so no clear window, in which it would stay under 1, opens there.", "Between 0.5 and 5 eV, a small sphere of it in water absorbs with its most prominent peak at 0.98 eV, where its cross-section for each volume is 41 μm² per μm³ and ε is −3.2 + 2.4i for the polarisation that absorbs most. The sphere's plasmon needs ε₁ near −3.5 and a small ε₂.", "The remaining notes are on the crystal's structure and ground state.", "The crystal lies 57 meV per atom above another structure of this formula, one built by analogy with a form of CaIrO₃, in space group Cmcm.", "Another structure of this formula, one from the Materials Project in space group C2/c, lies 21 meV per atom below the crystal.", "The Ir ions lie on a symmetry axis and, by a rough count from the net moment, may have their d level partly filled. Uniform strains that split it led to no clearly lower state, but no run started from a Jahn–Teller distortion that alternates from ion to ion. So r²SCAN could have missed a gap that needs such a distortion, or an order of the orbitals or charges.", "Spin–orbit coupling takes the ground state's largest spin moment from 0.47 to 0.25 μB."]}, "run_times": {"this_property": ["r²SCAN single point with independent-particle optics (10 atoms, 1,024 k-points, 106 bands, k·p interpolation between the k-points, spin-polarised): 40 s on 16 vCPUs (AMD EPYC)."]}}